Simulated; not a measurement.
{"material": "a (001) superlattice of rutile TiO₂ and GeO₂, with 3 and 3 planes of cations in turn, stress-free", "wanted": "its permittivity, soft modes and gap, as a capacitor's dielectric", "series": ["a (001) superlattice of rutile TiO₂ and another oxide, with 3 and 3 planes of cations in turn, stress-free: that oxide changes", "a (001) superlattice of rutile TiO₂ and GeO₂, stress-free: the number of planes of each changes", "a (hkl) superlattice of rutile TiO₂ and GeO₂, with 3 and 3 planes of cations in turn, stress-free: the layers' plane changes"], "method": "Plane-wave PAW DFT in VASP 6.6.1 (a patched build, r10), at 0 K and without spin, in a neutral periodic cell, Ti₆Ge₆O₂₄. It has a cutoff of 600 eV, mostly the GW potentials, a correction for Pulay stress, and 8 k-points, moved a quarter of a step off Γ. The learned potential PET-MAD searched for distortions from 34 shaken starts, and PBEsol relaxed its lowest minimum. Each functional relaxed the atoms and the lattice itself, and went on downhill wherever a vibration at Γ was unstable, alone or with a strain, whose stiffness was taken from the learned potential. So only distortions with this cell's period were tried. Force constants are by central differences: along all 105 directions in PBEsol, and along the soft and polar ones (16 in r²SCAN+rVV10 and 13 in the LDA) in the others, with PBEsol's between the rest. Optical permittivities and Born charges are by perturbation theory, which VASP doesn't have for meta-GGAs. So each permittivity that is labelled r²SCAN+rVV10 has that functional's structure and forces, but PBEsol's optical part and Born charges on that structure. For fields of 1 MV/cm, the atoms are relaxed at fixed strain under the field's forces on their zero-field Born charges, with the symmetry that the field leaves. Gaps are on a finer mesh through Γ. A hybrid's is for the r²SCAN+rVV10 structure, as PBEsol's gap there plus the hybrid's change from it on a coarse mesh. The dielectric-dependent hybrid is PBE0 with its share of exact exchange set to 1 over PBEsol's mean optical permittivity there. In r²SCAN+rVV10 the force on an atom of Ge has a numerical ripple as it crosses the real-space grid. That was measured by sliding the whole crystal rigidly, at one k-point, and taken off the force constants, though some of it remains in the structure and in the values in a field. ", "definitions": "Permittivities are relative and at fixed strain, for one domain with classical ions at 0 K, and have no part from moving walls, hopping defects or carriers. a, b and c are the conventional axes of the ideal rutile structure, as this cell deforms them. Where it shears them, values along a, b and c are along the three perpendicular directions that lie nearest to them. A mean is a third of the trace. A numerical range is for every force constant being 0.1 eV/Å² stiffer or softer, and a permittivity is given as over a value where a direction that carries a dipole is too flat to resolve. The permittivity between two fields is the change in electric displacement over the change in field, each applied to the relaxed cell. An axis's soft mode is the lowest transverse vibration that gives at least a tenth of the ions' permittivity along it, or else the one that gives most. Where several give about a tenth, a slight change in the forces can change which that is. A negative frequency is an imaginary one. A polar distortion is one that allows a polarisation which the ions on their ideal sites wouldn't, and may be only a dopant's off-centring. Shifts are from the nearest ideal sites, less the anions' mean shift. Their polarisation has no part from the electrons, and includes that of the atoms that move around a dopant or vacancy, which isn't ferroelectricity. Space groups hold within 0.012 Å, and coordinations are Hoppe's effective ones. A cell's framework is the bonds of the cations on Ti's sites, up to 1.3 times each one's mean length. The cell counts as its phase while it keeps most of the ideal framework's bonds, gains few others, and keeps roughly its shape, so it may be tilted, distorted, or rebuilt around a dopant.", "known_errors": ["Against measurements, where the first method is judged by marks that were set beforehand. In these checks alone, a cell with any polar distortion counts as having a 1/ε of 0, since none of the measured crystals is ferroelectric.", "1/ε of rutile, anatase, SnO₂ and GeO₂ at room temperature, in r²SCAN+rVV10, PBEsol and the LDA: 7 values are off by a mean 27%, 31% and 21%, or with signs −23%, −31% and −19% (mark 20%). That misses.", "1/ε of rutile, titanates and BaZrO₃ under 50 K, in r²SCAN+rVV10, PBEsol and the LDA: 6 values are off by a mean 32%, 49% and 31%, or with signs −27%, −49% and −2.7% (mark 20%). That misses.", "1/ε between undoped oxides or their axes, in r²SCAN+rVV10, PBEsol and the LDA: 20 changes are off by 23%, 24% and 26% of their mean size (mark 50%); the sign is right in 20, 20 and 20 of 20 (mark 80%). That passes. Scored again afterwards, with each polar cell's own permittivity: 20 changes are off by 24%, 26% and 26% of their mean size; the sign is right in 20, 19 and 20 of 20.", "SrTiO₃'s permittivity between ±1 MV/cm at room temperature, from a fit that is probably extrapolated, and which of two directions in rutile a field lowers more, in r²SCAN+rVV10, PBEsol and the LDA: 1 value is off by 39%, 54% and 17%, or with signs 39%, 54% and 17% (mark 30%); the sign is right in 1, 1 and 1 of 1 (mark 100%). That misses.", "Undoped oxides' soft modes at room temperature, in r²SCAN+rVV10, PBEsol and the LDA: 11 values are off by a mean 17%, 27% and 15%, or with signs −14%, −27% and −9% (mark 15%). That misses.", "Undoped oxides' lattice constants at room temperature, in r²SCAN+rVV10, PBEsol and the LDA: 12 values are off by a mean 0.2%, 0.3% and 1.2%, or with signs −0.2%, −0.3% and −1.2% (mark 0.5%). That passes.", "Undoped oxides' optical permittivity, which for the first method is PBEsol's on its structure, in r²SCAN+rVV10, PBEsol and the LDA: 7 values are off by a mean 15%, 16% and 15%, or with signs 15%, 16% and 15% (mark 10%). That misses.", "Undoped oxides' gaps, mostly optical ones, in HSE06, the dielectric-dependent hybrid, r²SCAN+rVV10, PBEsol and the LDA: 18 values are off by a mean 8%, 6%, 29%, 42% and 40%, or with signs −2.6%, 3.0%, −29%, −42% and −40% (mark 10%); 11 changes are off by 38%, 20%, 38%, 48% and 43% of their mean size (mark 50%); the sign is right in 10, 11, 10, 9 and 10 of 11 (mark 80%). That passes.", "No superlattice has a check against measurements.", "Undoped rutile TiO₂ is much too soft here. Its permittivity in r²SCAN+rVV10 is about 270 along a and 440 along c, against a measured 90 and 167 at room temperature, and 115 and 251 at 4 K (Samara and Peercy). So it probably turns polar too readily with strain or dopants. In PBEsol even the stress-free crystal distorts, by its vibration at (½, ½, ¼), which the real one doesn't.", "A ferroelectric cell's permittivity is that of one frozen domain. So a dopant or strain that makes it more polar can lower it here, and yet raise it at room temperature, by bringing the Curie point nearer. No such permittivity has a check against measurements.", "A finer k-mesh moved a soft mode's force constant by up to 0.1 eV/Å² in rutile, anatase and SrTiO₃, which is about 3% of a permittivity of 100, and 30% of one of 1,000. Equivalent axes can differ by as much. Four cases were repeated whole on finer meshes, which moved their gaps by under 1%.", "In the first 63 repeats in Quantum ESPRESSO, with other potentials, PBEsol's 1/ε differed by a median 3%. Soft crystals differed more: KTaO₃'s permittivity was about 330 here and 2,500 there, and BaO's 109 and 75.", "The learned potential slightly favours polar forms. Of the first 135 cells that were searched again from another seed, two ended lower, by 1 and 4 meV per formula unit. "], "doubts": ["Some of these results are doubtful; see the notes after them."], "static_permittivity_normal_to_the_layers": {"r²SCAN+rVV10": 25.5, "PBEsol": 26.8, "LDA": 25.4}, "static_permittivity_along_a_b_c": {"r²SCAN+rVV10": [49.6, 49.6, 25.5], "PBEsol": [47.0, 47.0, 26.8], "LDA": [43.3, 43.3, 25.4]}, "mean_static_permittivity": {"r²SCAN+rVV10": 41.6, "PBEsol": 40.3, "LDA": 37.3}, "principal_static_permittivities": {"r²SCAN+rVV10": [25.5, 47.1, 52.2], "PBEsol": [26.8, 36.2, 57.9], "LDA": [25.4, 38.1, 48.5]}, "optical_permittivity_along_a_b_c": {"PBEsol on the r²SCAN+rVV10 structure": [5.76, 5.76, 6.42], "PBEsol": [5.69, 5.69, 6.42], "LDA": [5.69, 5.69, 6.35]}, "normal to the layers": {"static_permittivity's_numerical_range": {"r²SCAN+rVV10": [25.3, 25.6], "PBEsol": [26.7, 27.0], "LDA": [25.2, 25.5]}, "permittivity_between_fields_of_±1_MV_per_cm": {"r²SCAN+rVV10": 25.5, "PBEsol": 26.9, "LDA": 25.4}, "polarisation_gained_in_each_field_uC_per_cm2": {"r²SCAN+rVV10": [2.17, 2.17], "PBEsol": [2.29, 2.29], "LDA": [2.16, 2.16]}, "energy_stored_in_each_field_J_per_cm3": {"r²SCAN+rVV10": [1.08, 1.08], "PBEsol": [1.14, 1.14], "LDA": [1.08, 1.08]}}, "soft_mode_along_a_b_c_per_cm": {"r²SCAN+rVV10": [116, 116, 387], "PBEsol": [112, 112, 371], "LDA": [119, 119, 387]}, "its_share_of_the_ions'_permittivity": {"r²SCAN+rVV10": [0.18, 0.18, 0.83], "PBEsol": [0.32, 0.32, 0.81], "LDA": [0.25, 0.25, 0.82]}, "the_cell's_lowest_and_highest_optical_vibration_per_cm": {"PBEsol": [70, 808]}, "gap_eV": {"r²SCAN+rVV10": 2.23, "PBEsol": 1.79, "LDA": 1.77, "HSE06": 3.56, "dielectric-dependent hybrid": 3.47}, "dielectric-dependent_hybrid's_share_of_exact_exchange": 0.167, "space_group": {"r²SCAN+rVV10": "Amm2, with a polar distortion", "PBEsol": "Amm2, with a polar distortion", "LDA": "Amm2, with a polar distortion"}, "a_b_c_A": {"r²SCAN+rVV10": [4.488, 4.488, 2.93], "PBEsol": [4.504, 4.504, 2.931], "LDA": [4.46, 4.46, 2.913]}, "angles_deg": {"r²SCAN+rVV10": [90.0, 90.0, 89.7], "PBEsol": [90.0, 90.0, 89.7], "LDA": [90.0, 90.0, 89.7]}, "volume_per_formula_unit_A3": {"r²SCAN+rVV10": 29.51, "PBEsol": 29.73, "LDA": 28.97}, "mean_polar_shift_of_Ti_along_a_b_c_A": {"r²SCAN+rVV10": [0.072, 0.072, 0.0], "PBEsol": [0.089, 0.089, 0.0], "LDA": [0.081, 0.081, 0.0]}, "polarisation_of_the_ions'_shifts_by_formal_charges_uC_per_cm2": {"r²SCAN+rVV10": 10.2, "PBEsol": 12.2, "LDA": 11.3}, "what_explains_them_in_r²SCAN+rVV10": {"by_element": {"Ti": {"mean_bond_A": 1.941, "shortest_bond_A": 1.882, "coordination": 5.9, "largest_shift_A": 0.15, "mean_PBEsol_born_charge_along_a_b_c_e": [5.92, 5.92, 5.98]}, "Ge": {"mean_bond_A": 1.9, "shortest_bond_A": 1.885, "coordination": 6.0, "largest_shift_A": 0.04, "mean_PBEsol_born_charge_along_a_b_c_e": [4.28, 4.28, 5.5]}, "O": {"largest_shift_A": 0.08, "mean_PBEsol_born_charge_along_a_b_c_e": [-2.55, -2.55, -2.87]}}, "framework's_bonds": {"ideal": 72, "lost": 0, "new": 0}, "valence_edge": {"over_the_mean_potential_at_the_oxygen_cores_eV": 123.02, "elements'_shares": {"O": 0.99}}, "conduction_edge": {"over_the_mean_potential_at_the_oxygen_cores_eV": 125.25, "elements'_shares": {"Ti": 0.86, "Ge": 0.07, "O": 0.06}}}, "changes": {"from": "rutile TiO₂, stress-free", "1000 over the mean static permittivity": {"r²SCAN+rVV10": 21.0, "PBEsol": 22.7, "LDA": 22.7, "methods_agree_on_the_sign": "yes"}, "the gap, in eV": {"r²SCAN+rVV10": 0.02, "PBEsol": -0.08, "LDA": -0.07, "HSE06": 0.16, "dielectric-dependent hybrid": 0.47, "methods_agree_on_the_sign": "no"}}, "r²SCAN+rVV10_structure": {"cell_A": [[4.488, 0.01, 0.0], [0.01, 4.488, 0.0], [0.0, 0.0, 17.581]], "fractional_positions": {"Ti": "0.0101 0.0101 0.9987; 0.5207 0.5207 0.0833; 0.0101 0.0101 0.1680; 0.0101 0.0101 0.4987; 0.5207 0.5207 0.5833; 0.0101 0.0101 0.6680", "Ge": "0.4966 0.4966 0.2523; 0.9955 0.9955 0.3333; 0.4966 0.4966 0.4143; 0.4966 0.4966 0.7523; 0.9955 0.9955 0.8333; 0.4966 0.4966 0.9143", "O": "0.3066 0.3066 0.9967; 0.6908 0.6908 0.9957; 0.1922 0.8013 0.0833; 0.8013 0.1922 0.0833; 0.3066 0.3066 0.1700; 0.6908 0.6908 0.1709; 0.1942 0.8003 0.2528; 0.8003 0.1942 0.2528; 0.3017 0.3017 0.3333; 0.6917 0.6917 0.3333; 0.1942 0.8003 0.4139; 0.8003 0.1942 0.4139; 0.3066 0.3066 0.4967; 0.6908 0.6908 0.4957; 0.1922 0.8013 0.5833; 0.8013 0.1922 0.5833; 0.3066 0.3066 0.6700; 0.6908 0.6908 0.6709; 0.1942 0.8003 0.7528; 0.8003 0.1942 0.7528; 0.3017 0.3017 0.8333; 0.6917 0.6917 0.8333; 0.1942 0.8003 0.9139; 0.8003 0.1942 0.9139"}}, "notes_on_the_results": {"doubts": ["In r²SCAN+rVV10, PBEsol and the LDA the cell is polar, so its permittivity may be a frozen ferroelectric's, and far from that at room temperature."]}, "run_times": ["a search with the learned potential PET-MAD, 3 runs (24 to 36 atoms): 45 to 78 s each on 16 vCPUs (AMD EPYC).", "PBEsol relaxation in VASP, 2 runs (36 atoms): 306 to 321 s each on 32 vCPUs (AMD EPYC).", "PBEsol forces on displaced atoms in VASP, 2 runs (36 atoms): 921 to 1,952 s each on 32 vCPUs (AMD EPYC, Intel Xeon).", "r²SCAN+rVV10 relaxation in VASP (36 atoms): 1,300 s on 32 vCPUs (Intel Xeon).", "PBEsol permittivity and Born charges by perturbation theory in VASP, 2 runs (36 atoms): 848 to 1,351 s each on 32 vCPUs (AMD EPYC).", "r²SCAN+rVV10 forces on displaced atoms in VASP, 3 runs (36 atoms): 711 to 2,442 s each on 32 vCPUs (AMD EPYC).", "r²SCAN+rVV10 forces on a crystal that slides across the grid in VASP, 6 runs (24 to 36 atoms): 154 to 1,013 s each on 16 vCPUs (AMD EPYC, Intel Xeon).", "r²SCAN+rVV10 relaxation under constant forces in VASP (36 atoms): 824 s on 32 vCPUs (Intel Xeon).", "r²SCAN+rVV10 levels on a fine mesh in VASP (36 atoms): 548 s on 32 vCPUs (Intel Xeon).", "PBEsol relaxation under constant forces in VASP (36 atoms): 214 s on 32 vCPUs (AMD EPYC).", "PBEsol levels on a fine mesh in VASP, 2 runs (36 atoms): 410 to 556 s each on 32 vCPUs (AMD EPYC).", "LDA relaxation in VASP (36 atoms): 505 s on 32 vCPUs (AMD EPYC).", "LDA forces on displaced atoms in VASP (36 atoms): 624 s on 32 vCPUs (AMD EPYC).", "LDA permittivity and Born charges by perturbation theory in VASP (36 atoms): 1,288 s on 32 vCPUs (AMD EPYC).", "LDA relaxation under constant forces in VASP (36 atoms): 217 s on 32 vCPUs (AMD EPYC).", "LDA levels on a fine mesh in VASP (36 atoms): 332 s on 32 vCPUs (AMD EPYC).", "HSE06 single point in VASP, 3 runs (24 to 36 atoms): 557 to 2,124 s each on 32 vCPUs (AMD EPYC, Intel Xeon).", "dielectric-dependent hybrid single point in VASP (36 atoms): 1,939 s on 32 vCPUs (AMD EPYC).", "PBEsol relaxation in VASP, 6 runs (24 atoms): 185 to 577 s each on 16 vCPUs (AMD EPYC, Intel Xeon).", "PBEsol forces on displaced atoms in VASP, 9 runs (24 atoms): 512 to 931 s each on 16 vCPUs (AMD EPYC, Intel Xeon).", "r²SCAN+rVV10 relaxation in VASP, 4 runs (24 atoms): 936 to 1,492 s each on 16 vCPUs (AMD EPYC, Intel Xeon).", "PBEsol permittivity and Born charges by perturbation theory in VASP, 2 runs (24 atoms): 937 to 1,226 s each on 16 vCPUs (AMD EPYC).", "r²SCAN+rVV10 forces on displaced atoms in VASP, 4 runs (24 atoms): 676 to 924 s each on 16 vCPUs (AMD EPYC, Intel Xeon).", "LDA relaxation in VASP, 2 runs (24 atoms): 311 to 877 s each on 16 vCPUs (AMD EPYC).", "LDA forces on displaced atoms in VASP, 2 runs (24 atoms): 286 to 407 s each on 16 vCPUs (AMD EPYC, Intel Xeon).", "PBEsol levels on a fine mesh in VASP, 2 runs (24 atoms): 126 to 295 s each on 16 vCPUs (AMD EPYC, Intel Xeon)."]}